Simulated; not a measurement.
{"formula": "Cs8AmO6", "space_group": "R-3", "property": "relaxed structure and formation energy", "method": {"name": "r²SCAN+rVV10", "program": "dft", "known_error": "On compounds of Pa to Cm in our tests, with or without rVV10, it missed over 50 measured formation enthalpies by 0.07 to 0.08 eV per atom and 147 volumes by 2.2% on average."}, "notes": ["DFT took every step of the relaxation. No distortion of lower symmetry was looked for, except any that an order of spins or orbitals brings, so the crystal may be unstable against one.", "The values with spin–orbit coupling rest on a further run, with no atom moved and the spins started along c. All the others leave it out. With Pa to Cm we haven't tested the coupling's effect on the formation energy against measurement, and it can differ much between functionals and between programs.", "The hull is built from a list of measured and predicted phases of these elements, in the same method. Most of those were relaxed by a learned potential and then loosely by DFT, which in a few left the potential's cell as it was.", "In our tests the cohesive energies of Th to Cm missed by up to 1 eV per atom.", "The density takes Am's mass number as 243.", "A label such as Cs1 counts that element's sites, in the structure's order.", "The formation energy is relative to bcc Cs, double hcp Am (antiferromagnetic in r²SCAN+rVV10, unlike the real metal) and O₂ molecules.", "Our list of phases has no other structure of this formula, so none was compared.", "Nearly all the compounds of Am from which the hull is built are copies of like elements' compounds, so a missing competing phase is likelier than usual.", "A partly filled 5f shell has several states in r²SCAN, and a calculation can end in one that is up to 0.1 eV per atom above the lowest, with another gap and another ranking of the magnetic orders. In our tests against measurement, r²SCAN bound trivalent americium too weakly, by about 0.8 eV for each Am atom, and tetravalent by 0.4. So it can make americium divalent where it really isn't.", "The moments on americium are the spins alone, without the orbital moment, which opposes the spin and is usually as large or larger. The real moments on americium, and their order, may be quite different, or they may vanish.", "Americium has no stable isotope, so this crystal is radioactive.", "Its gap is called direct or indirect in the zone of the magnetic cell, which is twice as large as the crystal's primitive cell and folds its bands. r²SCAN puts the filled 5f levels of americium too high and the empty ones too low, so the real gap may be much wider than r²SCAN's, as it was by 1.5 to 2 eV in our tests of three dioxides.", "Its two gaps alone don't show whether spin–orbit coupling has inverted the bands.", "With spin–orbit coupling a gap in r²SCAN+rVV10 is usually too narrow, unless the bands are inverted, so it needn't be nearer the real one than the gap without.", "r²SCAN+rVV10 can choose the wrong magnetic order, or give one to a crystal that really has none."], "caution": "Some of these results are doubtful; see the notes after them.", "structure": {"cell": {"a": 7.134, "c": 27.715}, "sites": [["Cs", "6c", 0, 0, 0.3333], ["Cs", "18f", 0.0082, 0.3324, 0.2285], ["Am", "3a", 0, 0, 0], ["O", "18f", 0.0017, 0.2517, 0.0514]], "relaxed_in": "r²SCAN+rVV10", "before_relaxation": {"source": "a guess, made by putting other elements into another crystal's structure, with its cell estimated from like compounds, by learned potentials and a fit to DFT's volumes", "space_group": "R-3", "cell": {"a": 7.442, "c": 25.353}, "sites": [["Cs", "6c", 0, 0, 0.3352], ["Cs", "18f", 0.0108, 0.3196, 0.2246], ["Am", "3a", 0, 0, 0], ["O", "18f", 0.0109, 0.2583, 0.0552]]}}, "values": {"formation_energy_eV_per_atom": -1.606, "energy_above_hull_meV_per_atom": 37, "cohesive_energy_eV_per_atom": 3.34, "band_gap_eV": 0.46, "gap_is_direct": false, "least_direct_gap_eV": 0.57, "density_g_per_cm3": 5.72, "volume_Å3_per_atom": 27.15, "magnetic_order": "antiferromagnetic", "kind_of_order_is_decided_in_this_method": false, "net_moment_μB_per_formula_unit": 0.0, "formation_energy_with_spin_orbit_eV_per_atom": -1.629, "band_gap_with_spin_orbit_eV": 0.19, "dimensions_of_bonding": 2, "is_polar": false, "nearest_neighbours_Å": {"Am–O": 2.29, "Cs–O": 2.64}, "neighbours": {"Cs1": "6 O (3 at 3.06 and 3 at 3.08 Å)", "Cs2": "3 O (1 at 2.64, 1 at 2.65 and 1 at 3.26 Å, the nearest two 72° apart) [CsO₃, with angles of 72, 105 and 106°]", "Am": "6 O at 2.29 Å [AmO₆ octahedron, angles 85 to 95°]", "O": "1 Am at 2.29 Å and 5 Cs (2 at 2.64 to 2.65 and 3 at 3.06 to 3.26 Å)"}, "shortest_distances_of_other_pairs_Å": {"Cs–Cs": 3.73, "Cs–Am": 3.79}, "lowest_mixture_of_other_formulas": [{"formula": "Cs4AmO4", "space_group": "C2/m", "share_of_atoms": 0.6, "formation_energy_eV_per_atom": -1.943, "structure_is_by_analogy": true}, {"formula": "Cs2O", "space_group": "R-3m", "share_of_atoms": 0.4, "formation_energy_eV_per_atom": -1.195, "structure_is_from": "the Materials Project"}], "energy_above_that_mixture_meV_per_atom": 37}, "notes_on_the_results": {"notes": ["The strongest bonds, judged by their lengths, form layers, and the shortest contact between those is Cs–Cs at 4.16 Å.", "The relaxed crystal is itself among the listed phases, one built by analogy with a form of Li₈CeO₆.", "The magnetic order is undecided, since the lowest states are too close to rank with confidence. The spins lie 7.1 Å or more apart and hardly couple, so they would be paramagnetic at all but the lowest temperatures."]}, "run_times": {"relaxation_and_ground_state": ["r²SCAN+rVV10 single point, 2 runs (15 atoms, spin-polarised): 36 s (32 k-points, light settings) and 91 s (25 k-points) on 4 vCPUs (Intel Xeon).", "r²SCAN+rVV10 single point, 12 runs (spin-polarised): from 10 s (15 atoms, 108 k-points, light settings) to 99 s (30 atoms, 54 k-points) on 16 vCPUs, summing to 7.2 min.", "r²SCAN+rVV10 relaxation, 2 runs (15 atoms, 4×4×4 k-mesh, spin-polarised): 43 s (2 steps) and 2.7 min (9 steps) on 16 vCPUs (Intel Xeon).", "r²SCAN+rVV10 single point with band energies, 3 runs (30 atoms, spin-polarised): from 43 s (18 k-points, bands at 13 k-points) to 2.0 min (54 k-points, bands at 112 k-points) on 16 vCPUs (AMD EPYC), summing to 3.7 min.", "r²SCAN+rVV10+SOC single point with band energies, 2 runs (30 atoms, 18 k-points): 23 min (bands at 13 k-points) and 2.6 h (with a search for the band edges over many further k-points) on 16 vCPUs.", "Together these used 52 vCPU-hours."]}}